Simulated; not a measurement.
{"formula": "MgNiF4", "space_group": "I4_1md", "property": "refractive index and optical absorption", "method": {"name": "r²SCAN+U by independent particles, moved to HSE06's gap, without excitons, local fields, phonons or spin–orbit coupling", "program": "dft", "known_error": "We have no test on magnets, and in our tests on 54 other crystals with direct gaps over 1.2 eV, it missed the refractive index measured below the gap by 3% on average."}, "notes": ["In a magnet one shift for all transitions is crude, and those within an ion's own shell, which colour many such crystals, are missing.", "The onsets share the error of HSE06's gap. In our tests on 44 magnetic insulators of 3d metals, HSE06 missed the measured gap, mostly an edge of absorption, by 0.7 eV on average, and was usually too wide.", "Coordinates of k are in the reciprocal axes of the conventional cell.", "The remaining notes are on the crystal's structure and ground state.", "In our tests on five chlorides and bromides, the gap in r²SCAN with a U was up to 1.5 eV too narrow. We have tested no fluoride, whose gap may be several eV too narrow.", "r²SCAN+U can choose the wrong magnetic order, or give one to a crystal that really has none."], "structure": {"cell": {"a": 6.57, "c": 6.117}, "sites": [["Mg", "4a", 0, 0, 0], ["Ni", "4a", 0, 0, 0.4972], ["F", "8b", 0, 0.196, 0.7504], ["F", "8b", 0, 0.1982, 0.2456]], "relaxed_in": "r²SCAN+U (U = 2.4 eV on Ni)", "starting_structure": "a calculated one from the Alexandria database"}, "values": {"refractive_index_at_long_wavelengths": 1.47, "electronic_permittivity": 2.15, "refractive_index_at_589_nm": 1.47, "refractive_index_at_589_nm_by_polarisation": {"across c": 1.47, "along c": 1.49}, "birefringence_at_long_wavelengths": 0.022, "birefringence_at_589_nm": 0.022, "abbe_number": 86, "onset_of_direct_absorption_at_1_per_μm_eV": 6.5, "onset_above_band_gap_eV": 0.14, "onset_of_direct_absorption_at_10_per_μm_eV": 7.92, "direct_absorption_at_589_nm_per_μm": 0, "efficiency_of_an_ideal_solar_cell_0.5_μm_thick_by_direct_absorption_percent": 0.0}, "ground_state": {"method": "r²SCAN+U", "program": "dft", "energy_above_hull_meV_per_atom": 1, "magnetic_order": "antiferromagnetic"}, "notes_on_the_results": {"notes": ["Every transition is moved up by 1.15 eV, which makes the least direct gap 6.36 eV, as in HSE06. That is also its band gap.", "The transition across r²SCAN+U's least direct gap, at the zone-boundary point k = (1, 0, 0), is weak: its Kane energy 2|p|²/m is 0.04 eV, as a mean over polarisations (0.07 across c and 0.00 along c). No transition at that point up to 3.0 eV higher has a mean Kane energy of 1 eV.", "The polarisations' onsets lie close together: their spread, from where one reaches 1 per μm to where all do, is 0.05 eV.", "Up to 13 eV, the mean ε₂, smoothed, has peaks of 0.29 at 7.2 eV, 1.4 at 9.6 eV and 0.94 at 10.9 eV."]}, "run_times": {"this_property": ["HSE06 single point with band energies (12 atoms, 45 k-points, bands at 4 k-points, spin-polarised): 34 s on 16 vCPUs (AMD EPYC).", "r²SCAN+U single point with independent-particle optics, 2 runs (12 atoms, 7×7×7 k-mesh, spin-polarised): 36 s (1 k-point for the optics, 32 empty bands) and 2.9 min (42 empty bands) on 16 vCPUs (AMD EPYC).", "Together these used 65 vCPU-minutes."]}}